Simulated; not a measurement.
{"defect": "interstitial N", "place": "1.1 Å into the amorphous SiO₂ from interface 2, Si₃N₄ under SiO₂", "stack": "SiO₂ on Si₃N₄", "series": ["an interstitial at one place by the interface (at atom O250) in a stack of SiO₂ on Si₃N₄, by its element"], "model": "The clean cell has 264 atoms and is 11.3 × 11.3 Å in the plane. It repeats 14 Å of amorphous Si₃N₄ and 12 Å of amorphous SiO₂, with no vacuum. The two glasses are one small, fully bonded network, of about 2.8 g/cm³ in the nitride and 2.3 in the oxide. 7% of the nitride's atoms are H, which its band edges and permittivity leave out. The cell is one of 48 networks that were annealed by switching bonds under a model of springs, with 11 H atoms on chosen sorts of site. The learned potential PET-MAD relaxed the lowest, and r²SCAN chose among eight for a low energy, a clean gap and a usual density. The cell was aged until 47 anneals and pushes with PET-MAD proposed nothing that r²SCAN put 0.01 eV lower. r²SCAN then relaxed its atoms and its period. A real interface has many local structures, and this is only one.", "method": "Plane-wave PAW DFT in our DFT code, with waves that fade out about a cutoff of 510 eV and end at 561, the one k-point (¼, ¼, ¼) and 0.01 eV of Gaussian smearing. The meta-GGA r²SCAN and the screened hybrid HSE06 each relaxed all the atoms, at a fixed lattice. The learned potential PET-MAD, which knows no charge, relaxed 142 starts near this site and proposed 23 forms. Rough neutral single points, and then the relaxed states' orbitals, suggested which charges could be stable with the Fermi level between about -1.6 and 5.1 eV on HSE06's scale below. No charge past ±4 was tried, nor past ±2 in a cell that differs from the clean one only by an O atom or an added H. r²SCAN relaxed the likeliest forms, and some that were built by rule, with the charge +3, +1, 0, −1, −2 or −3. In each charge that it held, it also relaxed any new form among the lowest two that another learned potential found from those forms and 32 or more distortions. That search had two rounds, whose starts and forms are counted together, repeats included. The second had more and other distortions, and handed up to twice as many forms to r²SCAN. In the end, in the model of the images, one Gaussian and its dipole were replaced, unless that gave a lower energy, by three Gaussian charges of either sign, at the defect's centre and 4 Å above and below it, which add up to its own and are fitted to the far atoms' potential. The forms were then ranked again. HSE06 relaxed the lowest of them and further starts, with the charge +1, 0, −1, −2 or −3. Each charge's lowest state was then solved again, in every functional, with a free spin and a search for lower electronic states. A charge counts only if it stays at the defect. Its periodic images are removed by this study's own solution of Komsa and Pasquarello's model, with a Gaussian charge and a fitted dipole between layers of calculated permittivity, lined up at the far atoms. As a check, HSE06 relaxed each state again in a cell of twice the area, without that search. A layer's band edges are calculated apart, in the same functional on a k-mesh, and lined up by the potential at its inner atoms. They are the bulk material's, and lack a thin layer's confinement, though a monolayer's are those of the lone sheet. A crystal's have r²SCAN's shift from spin–orbit coupling, which nothing else has, and a glass's lie in the tails of its bands. No energy has vibrations or temperature.", "known_errors": "Against 10 measured levels of dangling bonds at Si and SiC under SiO₂, HSE06 was 0.58 eV off on average (28% of the gap). That failed our check, as it did no better between like cases than predicting no change. On Si its +1/0 levels were on average 0.31 eV too low (28%), and its 0/−1 levels 0.13 eV too high (12%). On SiC those of a C adatom over a second-layer C, which may not be the measured centre, were 2.01 eV too high (62%). Against 46 measured levels of main-group defects in bulk crystals, placed in the middle of such stacks' channels, HSE06 gave a value for 43, and was 0.13 eV off on average (7% of the gap). That missed our marks, but beat predicting no change between like cases. Against 24 measured levels of transition metals placed likewise, HSE06 was 0.18 eV off on average (13% of the gap). That passed our check. Against 9 measured levels in insulators, which are less surely assigned, HSE06 gave a value for 7, and was 0.54 eV off on average (8% of the insulator's calculated gap), mostly too low. That missed our marks, but beat predicting no change between like cases. Against 36 measured valence offsets at insulators, HSE06 was 0.73 eV off on average (36% of their size), mostly too low. That missed our marks, but beat predicting no change between like cases. HSE06's isotropic hyperfine couplings were a median of 22% from 9 measured ones. That missed our marks, but beat predicting no change between like cases. This stack's HSE06 barrier for holes from amorphous Si₃N₄ into amorphous SiO₂, as a mean over its interfaces, is 0.28 eV (11%) under one laboratory's measurement. At the nitride's K centre (a dangling bond on Si with three N behind it), HSE06 had the neutral's spin on that Si, as measured, at 6 of 6 sites, and the measured negative U at 2 of 6 sites (with no value at 1). The mean of its two levels was 1.22 eV too low (27% of the gap). This is no independent check. A 4×4 k-mesh moved r²SCAN's formation energies of seven defects by up to 0.03 eV (about 1%) in a stack on Si that is 12 Å wide, and a Si vacancy's by 0.18 eV (about 5%) in one of 11 Å. The search for forms had one round unless the method says two, and it can miss a lower one, above all in a glass. After one round, a harder search put some charge over 0.1 eV lower in r²SCAN in 18 of 70 random defects, by 0.55 eV on average (19% of those formation energies) and up to 1.3. After two, a third round did so in 8 of 50 others, by 0.47 eV on average (23% of those formation energies) and up to 1.0. A state with fewer than two unpaired electrons had our DFT code's light search for lower electronic states, and its standard one lowered none of 180 such states. In 139 defects, VASP's r²SCAN levels on the same structures differed by 0.02 eV on average (0.8% of the first layer's HSE06 gap).", "notes": ["In HSE06 these atoms have left their sites in the clean stack, by up to 2.3 Å: in charge −2, O215; in charge −3, O215 and O218. The energies and levels of such a charge include that rearrangement.", "In charge 0 the atoms ended in different forms in HSE06 and r²SCAN, so part of their difference is one of structure.", "In HSE06's charge −2 and −3 the added atom has pushed one of the stack's own over 2 Å away. The place given is the added atom's, and the trap may lie several Å from it.", "The defect may have further levels in its own layer's wider gap, since a charge whose orbital lies in the bands of amorphous Si₃N₄ can't be kept on it here.", "In charge +1 it lies 1.7 Å into the amorphous Si₃N₄ from interface 2, Si₃N₄ under SiO₂."], "conventions": "Edges, levels and orbitals count from each functional's own valence edge of amorphous Si₃N₄, where that layer comes nearest to the defect. A formation energy has the Fermi level there, and exchanges atoms with N₂ molecules. Atoms keep their numbers in the clean stack. The near atoms' places count from the defect's centre, with z across the layers. Each is at its periodic image nearest that, so a bond may cross the cell's edge. An IAO charge is an atom's charge in our DFT code's intrinsic atomic orbitals. A distortion includes any shift of whole layers against each other, which so small a cell can exaggerate.", "band_edges_eV": {"HSE06": {"amorphous Si₃N₄": {"valence": 0.0, "conduction": 4.44}, "amorphous SiO₂": {"valence": -2.34, "conduction": 5.14}}, "HISS": {"amorphous Si₃N₄": {"valence": 0.0, "conduction": 5.27}, "amorphous SiO₂": {"valence": -2.55, "conduction": 5.99}}, "TASK": {"amorphous Si₃N₄": {"valence": 0.0, "conduction": 4.51}, "amorphous SiO₂": {"valence": -2.29, "conduction": 6.21}}, "r²SCAN": {"amorphous Si₃N₄": {"valence": 0.0, "conduction": 3.55}, "amorphous SiO₂": {"valence": -2.11, "conduction": 4.25}}}, "lowest held charges as the Fermi level rises through the gap of amorphous Si₃N₄": {"HSE06": ["+1", "−1", "−3"], "HISS": ["+1", "−1", "−3"], "TASK": ["−1", "−3"], "r²SCAN": ["+1", "−1", "−3"]}, "charge_transition_levels": [{"charges": "+1/0", "eV": {"HSE06": 0.79, "HISS": 1.15, "TASK": 0.01, "r²SCAN": 0.49}, "against amorphous Si₃N₄": {"in the gap": ["HSE06", "HISS", "TASK", "r²SCAN"]}, "in_HSE06": {"both_charges_can_be_the_lowest": false, "mass_weighted_distortion_angstrom_root_u": 18.7, "note": "The two charges differ in their bonds, so the distortion and any relaxation energy include that rebonding, which may have a barrier.", "from the edges of amorphous Si₃N₄, eV": {"over_valence": 0.79, "under_conduction": 3.65}, "from the edges of amorphous SiO₂, eV": {"over_valence": 3.13, "under_conduction": 4.35}, "at the fixed atoms of charge +1": {"vertical_level_eV": 2.46, "relaxation_energy_eV": 1.67}, "eV in a cell of twice the area": 0.84}}, {"charges": "+1/−1", "eV": {"HSE06": 0.67, "HISS": 1.07, "TASK": -0.05, "r²SCAN": 0.03}, "against amorphous Si₃N₄": {"in the gap": ["HSE06", "HISS", "r²SCAN"], "under the valence edge": ["TASK"]}, "in_HSE06": {"both_charges_can_be_the_lowest": true, "mass_weighted_distortion_angstrom_root_u": 19.1, "note": "The two charges differ in their bonds, so the distortion and any relaxation energy include that rebonding, which may have a barrier.", "from the edges of amorphous Si₃N₄, eV": {"over_valence": 0.67, "under_conduction": 3.77}, "from the edges of amorphous SiO₂, eV": {"over_valence": 3.01, "under_conduction": 4.46}, "eV in a cell of twice the area": 0.69}}, {"charges": "0/−1", "eV": {"HSE06": 0.55, "HISS": 0.98, "TASK": -0.11, "r²SCAN": -0.44}, "against amorphous Si₃N₄": {"in the gap": ["HSE06", "HISS"], "under the valence edge": ["TASK", "r²SCAN"]}, "in_HSE06": {"both_charges_can_be_the_lowest": false, "mass_weighted_distortion_angstrom_root_u": 1.8, "from the edges of amorphous Si₃N₄, eV": {"over_valence": 0.55, "under_conduction": 3.89}, "from the edges of amorphous SiO₂, eV": {"over_valence": 2.89, "under_conduction": 4.58}, "at the fixed atoms of charge 0": {"vertical_level_eV": 2.08, "relaxation_energy_eV": 1.53}, "eV in a cell of twice the area": 0.55}}, {"charges": "−1/−2", "eV": {"HSE06": 3.5, "HISS": 4.15, "TASK": 2.56, "r²SCAN": 2.59}, "against amorphous Si₃N₄": {"in the gap": ["HSE06", "HISS", "TASK", "r²SCAN"]}, "in_HSE06": {"both_charges_can_be_the_lowest": false, "mass_weighted_distortion_angstrom_root_u": 13.0, "note": "The two charges differ in their bonds, so the distortion and any relaxation energy include that rebonding, which may have a barrier.", "from the edges of amorphous Si₃N₄, eV": {"over_valence": 3.5, "under_conduction": 0.95}, "from the edges of amorphous SiO₂, eV": {"over_valence": 5.83, "under_conduction": 1.64}, "eV in a cell of twice the area": 3.57}}, {"charges": "−1/−3", "eV": {"HSE06": 3.15, "HISS": 3.69, "TASK": 2.47, "r²SCAN": 2.45}, "against amorphous Si₃N₄": {"in the gap": ["HSE06", "HISS", "TASK", "r²SCAN"]}, "in_HSE06": {"both_charges_can_be_the_lowest": true, "mass_weighted_distortion_angstrom_root_u": 16.7, "note": "The two charges differ in their bonds, so the distortion and any relaxation energy include that rebonding, which may have a barrier.", "from the edges of amorphous Si₃N₄, eV": {"over_valence": 3.15, "under_conduction": 1.29}, "from the edges of amorphous SiO₂, eV": {"over_valence": 5.49, "under_conduction": 1.98}, "eV in a cell of twice the area": 3.19}}, {"charges": "−2/−3", "eV": {"HSE06": 2.81, "HISS": 3.22, "TASK": 2.37, "r²SCAN": 2.31}, "against amorphous Si₃N₄": {"in the gap": ["HSE06", "HISS", "TASK", "r²SCAN"]}, "in_HSE06": {"both_charges_can_be_the_lowest": false, "mass_weighted_distortion_angstrom_root_u": 6.6, "note": "The two charges differ in their bonds, so the distortion and any relaxation energy include that rebonding, which may have a barrier.", "from the edges of amorphous Si₃N₄, eV": {"over_valence": 2.81, "under_conduction": 1.63}, "from the edges of amorphous SiO₂, eV": {"over_valence": 5.15, "under_conduction": 2.32}, "at the fixed atoms of charge −2": {"vertical_level_eV": 4.98, "relaxation_energy_eV": 2.17}, "at the fixed atoms of charge −3": {"vertical_level_eV": 1.12, "relaxation_energy_eV": 1.69}, "eV in a cell of twice the area": 2.82}}], "U = E(q+1) + E(q−1) − 2E(q), in eV, by q": {"0": {"HSE06": -0.24, "HISS": -0.17, "TASK": -0.12, "r²SCAN": -0.92}, "−1": {"HSE06": 2.94, "HISS": 3.17, "TASK": 2.67, "r²SCAN": 3.03}, "−2": {"HSE06": -0.68, "HISS": -0.92, "TASK": -0.19, "r²SCAN": -0.29}}, "charge_states": [{"charge": "+1", "formation_energy_eV": {"HSE06": 2.76, "HISS": 2.43, "r²SCAN": 3.24}, "in_HSE06": {"net_spin_moment_mu_B": 0, "atoms": [{"atom": "N265", "bonds_angstrom": {"N57": 1.227, "Si132": 1.728}, "bond_angles_degrees": [129.1], "iao_charge": -0.34}, {"atom": "N57", "bonds_angstrom": {"N265": 1.227, "Si158": 1.772, "Si177": 1.84}, "bond_angles_degrees": [108.5, 120.3, 127.6], "iao_charge": -0.36, "iao_charge_in_the_clean_stack": -1.12}, {"atom": "Si132", "bonds_angstrom": {"O250": 1.6, "N29": 1.68, "N265": 1.728, "N22": 1.799}, "bond_angles_degrees": [87.2, 99.6, 107.7, 118.5, 118.7, 121.8], "iao_charge": 1.59, "iao_charge_in_the_clean_stack": 1.58}], "new_bonds_angstrom": {"N57–N265": 1.23, "Si132–N265": 1.73}, "broken_bonds_angstrom": {"N57–Si132": 2.68}, "largest_move_of_a_host_atom_angstrom": {"within 5 Å": 0.7, "beyond": 0.34}, "localised_orbitals": [{"eV": 1.88, "spin": "both", "filling": 0.0, "share_on_the_near_atoms": 0.93, "largest_shares": {"N265": 0.41, "N57": 0.32, "N22": 0.06}}], "included_correction_for_periodic_images_eV": 0.12, "near_atoms_angstrom": {"O215": [0.12, 0.23, -0.62], "Si130": [-1.05, 1.21, -0.08], "Si187": [0.8, -0.6, -1.86], "H93": [0.4, -2.33, 0.39], "O198": [-2.32, 0.46, 0.62], "O250": [-0.59, 2.21, 1.14], "Si92": [0.5, -1.89, 1.78], "N37": [-0.83, -1.05, 2.37], "O203": [2.03, -1.48, -1.3], "O224": [-0.28, -1.75, -2.26], "O216": [-1.37, 2.14, -1.36], "O260": [1.96, -1.2, 2.08], "N265": [1.15, 1.3, 2.75], "O218": [1.39, 0.36, -3.05], "Si132": [0.47, 2.78, 2.18], "O231": [3.51, 0.43, -0.56], "N57": [2.22, 1.11, 3.33], "N29": [1.46, 3.87, 1.36], "N22": [-0.06, 3.08, 3.88], "Si158": [1.89, 0.25, 4.84], "Si177": [3.8, 2.03, 3.1]}}, "change of HSE06's formation energy in a cell of twice the area, eV": 0.03, "higher_forms_without_the_electronic_search": {"r²SCAN": [{"eV_higher": 1.37, "net_spin_moment_mu_B": 0, "new_bonds_angstrom": {"N57–N265": 1.48, "O260–N265": 1.58}}]}}, {"charge": "0", "formation_energy_eV": {"HSE06": 3.55, "HISS": 3.58, "r²SCAN": 3.73}, "in_HSE06": {"net_spin_moment_mu_B": 1, "atoms": [{"atom": "N265", "bonds_angstrom": {"O215": 1.306, "Si130": 1.788, "Si92": 1.848}, "bond_angles_degrees": [110.1, 121.0, 128.1], "iao_charge": -0.31}, {"atom": "O215", "bonds_angstrom": {"N265": 1.306, "Si187": 1.688}, "bond_angles_degrees": [126.9], "iao_charge": -0.39, "iao_charge_in_the_clean_stack": -0.92}, {"atom": "N3", "bonds_angstrom": {"Si172": 1.611, "Si97": 1.642}, "bond_angles_degrees": [140.2], "iao_charge": -1.18, "iao_charge_in_the_clean_stack": -1.11}, {"atom": "Si92", "bonds_angstrom": {"H93": 1.466, "O260": 1.621, "N37": 1.666, "N265": 1.848}, "bond_angles_degrees": [103.2, 104.6, 105.3, 112.0, 113.3, 116.8], "iao_charge": 1.34, "iao_charge_in_the_clean_stack": 1.37}, {"atom": "Si130", "bonds_angstrom": {"O250": 1.589, "O198": 1.603, "O216": 1.611, "N265": 1.788}, "bond_angles_degrees": [100.3, 103.2, 105.5, 110.1, 116.5, 118.6], "iao_charge": 1.76, "iao_charge_in_the_clean_stack": 1.83}], "new_bonds_angstrom": {"Si92–N265": 1.85, "Si130–N265": 1.79, "O215–N265": 1.31}, "broken_bonds_angstrom": {"N3–Si92": 3.47, "Si130–O215": 2.55}, "largest_move_of_a_host_atom_angstrom": {"within 5 Å": 0.8, "beyond": 0.89}, "hirshfeld_spins": {"N265": 0.55, "O215": 0.28}, "hyperfine_couplings_MHz": [{"atom": "O215", "isotope": "O-17", "isotropic": -39.0, "principal_values": [-141.7, 11.1, 13.7]}, {"atom": "N265", "isotope": "N-14", "isotropic": 30.9, "principal_values": [-4.7, -3.5, 100.9]}, {"atom": "Si130", "isotope": "Si-29", "isotropic": 26.4, "principal_values": [25.9, 26.3, 27.0]}, {"atom": "Si187", "isotope": "Si-29", "isotropic": -12.7, "principal_values": [-17.7, -10.4, -10.1]}], "localised_orbitals": [{"eV": 1.16, "spin": "down", "filling": 0.0, "share_on_the_near_atoms": 0.98, "largest_shares": {"N265": 0.55, "O215": 0.26}}], "included_correction_for_periodic_images_eV": -0.03, "near_atoms_angstrom": {"N265": [0.0, 0.0, 0.0], "O215": [0.58, 0.25, -1.14], "Si130": [-1.15, 1.31, 0.41], "Si92": [0.43, -1.31, 1.23], "O250": [-0.4, 1.97, 1.65], "H93": [0.33, -2.55, 0.45], "O216": [-1.2, 2.18, -0.95], "Si187": [1.18, -0.88, -2.24], "O198": [-2.48, 0.57, 0.9], "O260": [1.95, -0.99, 1.68], "N37": [-0.75, -1.18, 2.41], "O224": [-0.06, -1.9, -2.38], "O203": [2.36, -1.7, -1.57], "O231": [3.58, 0.34, -0.64], "Si132": [0.76, 2.6, 2.6], "O218": [1.68, 0.11, -3.42], "N57": [1.92, 1.42, 3.09], "Si172": [-1.4, -2.68, 3.16], "N3": [-0.33, -3.84, 3.47], "Si97": [1.18, -4.32, 3.04]}}, "change of HSE06's formation energy in a cell of twice the area, eV": 0.08, "higher_forms_without_the_electronic_search": {"HSE06": [{"eV_higher": 0.31, "net_spin_moment_mu_B": 1, "new_bonds_angstrom": {"N57–N265": 1.32, "Si132–N265": 1.67}, "broken_bonds_angstrom": {"N57–Si132": 2.64}}]}}, {"charge": "−1", "formation_energy_eV": {"HSE06": 4.1, "HISS": 4.57, "r²SCAN": 3.29}, "in_HSE06": {"net_spin_moment_mu_B": 0, "atoms": [{"atom": "N265", "bonds_angstrom": {"O215": 1.42, "Si130": 1.697, "Si92": 1.73}, "bond_angles_degrees": [108.1, 121.4, 121.7], "iao_charge": -0.68}, {"atom": "N3", "bonds_angstrom": {"Si172": 1.616, "Si97": 1.644}, "bond_angles_degrees": [137.7], "iao_charge": -1.18, "iao_charge_in_the_clean_stack": -1.11}, {"atom": "Si92", "bonds_angstrom": {"H93": 1.471, "O260": 1.649, "N37": 1.694, "N265": 1.73}, "bond_angles_degrees": [106.6, 106.6, 108.6, 110.0, 111.7, 113.3], "iao_charge": 1.34, "iao_charge_in_the_clean_stack": 1.37}, {"atom": "Si130", "bonds_angstrom": {"O198": 1.622, "O250": 1.622, "O216": 1.631, "N265": 1.697}, "bond_angles_degrees": [106.1, 107.5, 107.9, 108.6, 111.1, 115.5], "iao_charge": 1.75, "iao_charge_in_the_clean_stack": 1.83}, {"atom": "O215", "bonds_angstrom": {"N265": 1.42, "Si187": 1.621}, "bond_angles_degrees": [117.7], "iao_charge": -0.57, "iao_charge_in_the_clean_stack": -0.92}], "new_bonds_angstrom": {"Si92–N265": 1.73, "Si130–N265": 1.7, "O215–N265": 1.42}, "broken_bonds_angstrom": {"N3–Si92": 3.56, "Si130–O215": 2.53}, "largest_move_of_a_host_atom_angstrom": {"within 5 Å": 0.86, "beyond": 0.93}, "localised_orbitals": [{"eV": 0.07, "spin": "both", "filling": 1.0, "share_on_the_near_atoms": 0.42, "largest_shares": {"N265": 0.23, "O215": 0.1, "N9": 0.08, "N46": 0.06}}, {"eV": 0.09, "spin": "both", "filling": 1.0, "share_on_the_near_atoms": 0.47, "largest_shares": {"N265": 0.26, "O215": 0.11, "N9": 0.09, "N46": 0.08}}], "included_correction_for_periodic_images_eV": 0.12, "near_atoms_angstrom": {"N265": [-0.09, -0.12, -0.01], "O215": [0.78, 0.29, -1.06], "Si130": [-1.1, 1.19, 0.38], "Si92": [0.41, -1.26, 1.19], "Si187": [1.16, -0.8, -2.19], "O250": [-0.46, 1.99, 1.63], "O216": [-1.21, 2.15, -0.94], "H93": [0.43, -2.6, 0.58], "O198": [-2.5, 0.57, 0.91], "O260": [1.94, -0.96, 1.72], "N37": [-0.75, -1.2, 2.42], "O224": [-0.06, -1.86, -2.38], "O203": [2.38, -1.71, -1.67], "O231": [3.62, 0.33, -0.66], "Si132": [0.73, 2.57, 2.56], "O218": [1.68, 0.12, -3.44], "N57": [1.91, 1.43, 3.09], "Si172": [-1.39, -2.68, 3.16], "N3": [-0.34, -3.86, 3.5], "Si97": [1.17, -4.32, 3.04]}}, "change of HSE06's formation energy in a cell of twice the area, eV": 0.07, "higher_forms_without_the_electronic_search": {"r²SCAN": [{"eV_higher": 0.76, "net_spin_moment_mu_B": 0, "new_bonds_angstrom": {"Si92–N265": 1.75, "Si130–N265": 1.7, "Si187–N265": 1.7, "O215–O218": 1.47}, "broken_bonds_angstrom": {"N3–Si92": 3.57, "Si130–O215": 3.4, "Si187–O218": 2.64}}, {"eV_higher": 0.84, "net_spin_moment_mu_B": 0, "new_bonds_angstrom": {"Si92–O215": 1.65, "Si130–N265": 1.72, "Si187–N265": 1.74, "O215–N265": 1.46}, "broken_bonds_angstrom": {"N3–Si92": 3.35, "Si130–O215": 2.48, "Si187–O215": 2.56}}, {"eV_higher": 2.54, "net_spin_moment_mu_B": 0, "new_bonds_angstrom": {"N57–N265": 1.44, "Si132–N265": 1.63}, "broken_bonds_angstrom": {"N57–Si132": 2.67}}]}}, {"charge": "−2", "formation_energy_eV": {"HSE06": 7.6, "HISS": 8.71, "r²SCAN": 5.89}, "in_HSE06": {"net_spin_moment_mu_B": 1, "atoms": [{"atom": "N265", "bonds_angstrom": {"Si130": 1.684, "Si92": 1.716, "Si187": 1.729}, "bond_angles_degrees": [114.7, 116.9, 127.3], "iao_charge": -1.16}, {"atom": "O215", "bonds_angstrom": {"Si187": 1.592}, "iao_charge": -0.68, "iao_charge_in_the_clean_stack": -0.92}, {"atom": "O218", "bonds_angstrom": {"Si116": 1.565}, "iao_charge": -0.82, "iao_charge_in_the_clean_stack": -0.9}, {"atom": "N3", "bonds_angstrom": {"Si172": 1.618, "Si97": 1.647}, "bond_angles_degrees": [137.6], "iao_charge": -1.18, "iao_charge_in_the_clean_stack": -1.11}, {"atom": "Si92", "bonds_angstrom": {"H93": 1.468, "O260": 1.653, "N37": 1.69, "N265": 1.716}, "bond_angles_degrees": [107.2, 107.9, 108.7, 109.5, 111.5, 112.0], "iao_charge": 1.35, "iao_charge_in_the_clean_stack": 1.37}, {"atom": "Si130", "bonds_angstrom": {"O216": 1.621, "O250": 1.628, "O198": 1.637, "N265": 1.684}, "bond_angles_degrees": [103.8, 107.9, 110.1, 110.2, 112.1, 112.3], "iao_charge": 1.75, "iao_charge_in_the_clean_stack": 1.83}, {"atom": "Si187", "bonds_angstrom": {"O215": 1.592, "O203": 1.63, "O224": 1.657, "N265": 1.729}, "bond_angles_degrees": [102.3, 105.0, 106.0, 110.8, 113.5, 118.1], "iao_charge": 1.73, "iao_charge_in_the_clean_stack": 1.85}], "new_bonds_angstrom": {"Si92–N265": 1.72, "Si130–N265": 1.68, "Si187–N265": 1.73}, "broken_bonds_angstrom": {"N3–Si92": 3.54, "Si130–O215": 3.34, "Si187–O218": 3.14}, "largest_move_of_a_host_atom_angstrom": {"within 5 Å": 2.11, "beyond": 0.95}, "hirshfeld_spins": {"O215": 0.55, "O218": 0.34}, "hyperfine_couplings_MHz": [{"atom": "O215", "isotope": "O-17", "isotropic": -112.4, "principal_values": [-296.0, -21.5, -19.6]}, {"atom": "O218", "isotope": "O-17", "isotropic": -170.8, "principal_values": [-285.7, -113.6, -113.2]}, {"atom": "Si187", "isotope": "Si-29", "isotropic": 27.5, "principal_values": [20.6, 30.3, 31.7]}, {"atom": "Si116", "isotope": "Si-29", "isotropic": -15.7, "principal_values": [-26.5, -10.5, -10.0]}], "localised_orbitals": [{"eV": 4.01, "spin": "down", "filling": 0.0, "share_on_the_near_atoms": 0.6, "largest_shares": {"O215": 0.5, "O218": 0.31}}], "included_correction_for_periodic_images_eV": 0.77, "near_atoms_angstrom": {"N265": [-0.02, -0.24, -0.06], "Si130": [-0.99, 1.08, 0.35], "Si92": [0.38, -1.27, 1.25], "Si187": [0.35, -0.81, -1.65], "O250": [-0.33, 1.81, 1.65], "O216": [-1.14, 2.14, -0.87], "O198": [-2.44, 0.56, 0.89], "O215": [-0.04, 0.27, -2.74], "H93": [0.45, -2.64, 0.74], "O260": [1.86, -0.9, 1.89], "O203": [1.9, -1.32, -1.59], "N37": [-0.79, -1.22, 2.48], "O224": [-0.49, -2.23, -1.79], "O231": [3.46, 0.46, -0.6], "Si132": [0.77, 2.53, 2.57], "N57": [1.97, 1.43, 3.14], "Si172": [-1.39, -2.69, 3.22], "O218": [1.46, 0.66, -4.19], "N3": [-0.32, -3.87, 3.55], "Si116": [3.0, 0.93, -4.27], "Si97": [1.18, -4.33, 3.05]}}, "change of HSE06's formation energy in a cell of twice the area, eV": 0.14, "higher_forms_without_the_electronic_search": {"r²SCAN": [{"eV_higher": 0.45, "net_spin_moment_mu_B": 1, "new_bonds_angstrom": {"Si92–N265": 1.71, "Si130–N265": 1.74, "Si187–N265": 1.94}, "broken_bonds_angstrom": {"N3–Si92": 3.54}}]}}, {"charge": "−3", "formation_energy_eV": {"HSE06": 10.41, "HISS": 11.94, "r²SCAN": 8.19}, "in_HSE06": {"net_spin_moment_mu_B": 0, "atoms": [{"atom": "N265", "bonds_angstrom": {"Si130": 1.67, "Si92": 1.697, "Si187": 1.761}, "bond_angles_degrees": [115.8, 119.1, 123.4], "iao_charge": -1.17}, {"atom": "N3", "bonds_angstrom": {"Si172": 1.619, "Si97": 1.649}, "bond_angles_degrees": [137.4], "iao_charge": -1.18, "iao_charge_in_the_clean_stack": -1.11}, {"atom": "Si92", "bonds_angstrom": {"H93": 1.466, "O260": 1.66, "N265": 1.697, "N37": 1.698}, "bond_angles_degrees": [106.7, 107.8, 108.2, 109.6, 111.9, 112.4], "iao_charge": 1.35, "iao_charge_in_the_clean_stack": 1.37}, {"atom": "Si130", "bonds_angstrom": {"O216": 1.619, "O250": 1.637, "O198": 1.644, "N265": 1.67}, "bond_angles_degrees": [102.7, 108.1, 108.2, 110.5, 112.3, 114.3], "iao_charge": 1.75, "iao_charge_in_the_clean_stack": 1.83}, {"atom": "O215", "bonds_angstrom": {"Si187": 1.525}, "iao_charge": -1.03, "iao_charge_in_the_clean_stack": -0.92}, {"atom": "Si187", "bonds_angstrom": {"O215": 1.525, "O203": 1.672, "O224": 1.685, "N265": 1.761}, "bond_angles_degrees": [98.6, 100.6, 102.8, 115.3, 116.0, 120.5], "iao_charge": 1.65, "iao_charge_in_the_clean_stack": 1.85}, {"atom": "O218", "bonds_angstrom": {"Si116": 1.584, "Si155": 1.809}, "bond_angles_degrees": [90.4], "iao_charge": -0.95, "iao_charge_in_the_clean_stack": -0.9}], "new_bonds_angstrom": {"Si92–N265": 1.7, "Si130–N265": 1.67, "Si155–O218": 1.81, "Si187–N265": 1.76}, "broken_bonds_angstrom": {"N3–Si92": 3.54, "Si130–O215": 3.35, "Si187–O218": 4.24}, "largest_move_of_a_host_atom_angstrom": {"within 5 Å": 2.15, "beyond": 2.29}, "localised_orbitals": [{"eV": 2.15, "spin": "both", "filling": 1.0, "share_on_the_near_atoms": 0.97, "largest_shares": {"O215": 0.82}}, {"eV": 2.2, "spin": "both", "filling": 1.0, "share_on_the_near_atoms": 0.98, "largest_shares": {"O215": 0.83}}], "included_correction_for_periodic_images_eV": 1.94, "near_atoms_angstrom": {"N265": [-0.03, -0.24, -0.03], "Si130": [-0.98, 1.07, 0.36], "Si92": [0.37, -1.27, 1.26], "Si187": [0.24, -0.79, -1.68], "O250": [-0.34, 1.8, 1.68], "O216": [-1.11, 2.18, -0.82], "O198": [-2.45, 0.58, 0.9], "O203": [1.83, -1.3, -1.58], "O215": [-0.2, 0.18, -2.77], "H93": [0.46, -2.65, 0.78], "O260": [1.84, -0.9, 1.93], "N37": [-0.8, -1.22, 2.49], "O224": [-0.51, -2.3, -1.69], "O231": [3.44, 0.48, -0.58], "Si132": [0.77, 2.52, 2.58], "N57": [1.97, 1.44, 3.15], "Si172": [-1.39, -2.69, 3.23], "N3": [-0.33, -3.87, 3.56], "Si97": [1.17, -4.33, 3.06], "O218": [1.88, 0.87, -5.21], "Si116": [3.33, 1.03, -4.6], "Si155": [2.59, 0.61, -6.86]}}, "change of HSE06's formation energy in a cell of twice the area, eV": 0.15, "higher_forms_without_the_electronic_search": {"r²SCAN": [{"eV_higher": 0.23, "net_spin_moment_mu_B": 0, "new_bonds_angstrom": {"Si92–N265": 1.65, "Si130–N265": 1.75, "Si155–O218": 1.87, "Si187–N265": 1.7}, "broken_bonds_angstrom": {"N3–Si92": 3.39, "Si187–O218": 4.52}}, {"eV_higher": 0.55, "net_spin_moment_mu_B": 0, "new_bonds_angstrom": {"Si92–O198": 1.81, "Si92–N265": 1.7, "Si130–N265": 1.67, "Si155–O218": 1.83, "Si158–O260": 1.63, "Si187–N265": 1.77}, "broken_bonds_angstrom": {"N3–Si92": 4.09, "N54–Si158": 3.32, "Si92–O260": 3.6, "Si130–O215": 3.36, "Si187–O218": 4.11}}, {"eV_higher": 0.82, "net_spin_moment_mu_B": 0, "new_bonds_angstrom": {"Si92–N265": 1.65, "Si130–N265": 1.73, "Si187–N265": 1.85}, "broken_bonds_angstrom": {"N3–Si92": 3.58}}]}}], "to_add_to_HSE06's_formation_energies_eV": {"with N from amorphous Si₃N₄ that is in equilibrium with the element Si": 1.57}, "charges_tried_and_not_held": {"r²SCAN": {"+3": "a hole lay in the stack's own filled states, wholly or in part"}}, "agreement_of_the_functionals": {"formation_energies_of_one_sign": "5 of 5"}, "run_times": ["r²SCAN relaxation in our DFT code (264 atoms): 37 s on 16 vCPUs (AMD EPYC).", "search of the defect's forms with the learned potential PET-MAD, 2 runs (265 atoms): 644 to 1,222 s each on 16 vCPUs (AMD EPYC).", "r²SCAN single point with a search for lower states in our DFT code (264 atoms): 89 s on 16 vCPUs (AMD EPYC).", "r²SCAN rough single points on the proposed forms in our DFT code, 7 runs (265 atoms): 35 to 144 s each on 16 vCPUs (AMD EPYC 9755, Intel Xeon 6975P-C).", "r²SCAN relaxation in our DFT code, 28 runs (264 to 265 atoms): 10 to 33 s each on one H100.", "relaxations with a learned potential, and not DFT, 10 runs (265 atoms): 9 to 20 s each on one shared H100.", "r²SCAN single point with a search for lower states in our DFT code, 5 runs (265 atoms): 10 to 16 s each on one H100.", "HSE06 relaxation in our DFT code (264 atoms): 22 s on one H200.", "HSE06 single point with a search for lower states in our DFT code (264 atoms): 29 s on one H200.", "HSE06 relaxation in our DFT code, 11 runs (265 to 529 atoms): 14 to 74 s each on one H100.", "HSE06 single point with a search for lower states in our DFT code, 9 runs (265 atoms): 29 to 172 s each on one H100.", "HISS single point with a search for lower states in our DFT code, 5 runs (265 atoms): 46 to 69 s each on one H100.", "HISS single point with a search for lower states in our DFT code (264 atoms): 62 s on one H200.", "TASK single point with a search for lower states in our DFT code, 5 runs (265 atoms): 10 to 21 s each on one H100.", "TASK single point with a search for lower states in our DFT code (264 atoms): 92 s on 16 vCPUs (AMD EPYC).", "HSE06 relaxation in our DFT code (528 atoms): 490 s on 60 vCPUs (Intel Xeon)."]}